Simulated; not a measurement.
{"formula": "Hf3Cu2Zn7", "space_group": "R-3m", "property": "magnetic moments under pressure", "method": {"name": "r²SCAN, from cells of slightly less and more volume with the shape and atoms relaxed, at 0 K", "program": "dft", "known_error": "In our tests of r²SCAN on three strongly magnetic metals, the net moment's fall with pressure was within 12% of the measured one in two of them, but three times too small in YFe₂, and in 29 crystals whose d ln m/d ln V was 1 or more, another meta-GGA found no magnetic order in half, and typically differed by a factor of two in the rest."}, "notes": ["The values leave out spin–orbit coupling.", "The remaining notes are on the crystal's structure and ground state.", "r²SCAN can give a metal moments that are too large, or that the real one lacks, and can choose the wrong order."], "structure": {"cell": {"a": 5.086, "c": 24.414}, "sites": [["Hf", "3a", 0, 0, 0], ["Hf", "6c", 0, 0, 0.1429], ["Cu", "6c", 0, 0, 0.3346], ["Zn", "3b", 0, 0, 0.5], ["Zn", "18h", 0.1639, 0.8361, 0.2513]], "relaxed_in": "r²SCAN", "starting_structure": "a calculated one from the Alexandria database"}, "values": {"log_moment_slope_with_log_volume": 0.33, "hydrostatic_bulk_modulus_GPa": 129}, "ground_state": {"method": "r²SCAN", "program": "dft", "energy_above_hull_meV_per_atom": 28, "magnetic_order": "ferromagnetic"}, "notes_on_the_results": {"notes": ["With 2% less and more volume (steps of 0.02 in ln V), and the shape and atoms relaxed, in the same magnetic order, the pressure changes by +2.69 and −2.46 GPa, which is a bulk modulus of 129 GPa. Each 1% of volume changes a by 0.35% and c by 0.31%.", "The integral of the spin density's size, which is 0.19 μB per atom, changes by −0.66% when squeezed and by +0.68% when stretched, so d ln m/d ln V is 0.33. The net moment changes by −0.010 and +0.011 μB per formula unit."]}, "run_times": {"this_property": ["r²SCAN relaxation in a fixed cell, 5 runs (12 atoms, 500 k-points, spin-polarised): from 29 s (2 steps) to 68 s (4 steps) on 16 vCPUs (Intel Xeon), summing to 3.6 min."]}}